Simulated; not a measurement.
{"formula": "Ho2Cu2O5", "space_group": "Pna2_1", "property": "magnetic ordering temperature, exchange couplings and magnons", "method": {"name": "r²SCAN+U (U = 3 eV on Cu) fit to collinear orders' energies, with a classical Monte Carlo", "program": "Our DFT code and UppASD 6.0.2", "known_error": "Our tests had too few crystals with such spins to give its error."}, "notes": ["These values belong to the calculated collinear order, which may well not be the real one, and another order would have others.", "The couplings are from the energies of collinear orders, with the relaxed crystal held. 21 runs were made, in cells of up to 72 atoms. The k-meshes have 12 to 24 points.", "The magnons are from linear spin-wave theory without anisotropy.", "Without a U, this fit gave KCuF₃ five times its measured temperature, so with spins on Cu its temperatures may be far too high.", "The Curie–Weiss temperature is much rougher than an ordering temperature, and can have the wrong sign where couplings compete.", "A coupling's neighbours are the number of such pairs that an atom of its first site has, on average.", "With the same couplings, quantum spins S would have mean-field and Curie–Weiss temperatures (S + 1)/S times as large as these classical ones.", "With a U the couplings and magnons may still be too strong. Classical spins order too low, which can hide that in the temperature.", "An element's sites are numbered as they come in the structure.", "The remaining notes are on the crystal's structure and ground state.", "Ho is calculated as trivalent, with its 4f electrons held in the core, so their moment and levels are left out. Its PAW file is pslibrary's, regenerated with an added f projector that was set by agreement with VASP.", "In our tests on ten oxides and oxychlorides of divalent Cu, the gap in r²SCAN with a U missed measured ones by 0.4 eV on average, and was from 1.0 too narrow to 0.4 too wide.", "r²SCAN+U can choose the wrong magnetic order, or give one to a crystal that really has none."], "caution": "The crystal's structure or ground state is in some doubt; see the notes after the results.", "structure": {"cell": {"a": 10.77, "b": 3.469, "c": 12.42}, "sites": [["Ho", "4a", 0.043, 0.2201, 0], ["Ho", "4a", 0.2073, 0.2196, 0.3295], ["Cu", "4a", 0.0112, 0.3407, 0.7165], ["Cu", "4a", 0.2383, 0.1552, 0.6135], ["O", "4a", 0.0721, 0.278, 0.5666], ["O", "4a", 0.0755, 0.7256, 0.3556], ["O", "4a", 0.1248, 0.331, 0.1648], ["O", "4a", 0.1748, 0.7225, 0.9746], ["O", "4a", 0.1773, 0.2165, 0.7639]], "relaxed_in": "r²SCAN+U (U = 3 eV on Cu)", "starting_structure": "a measured one from the Crystallography Open Database"}, "values": {"neel_temperature_without_4f_moments_K": 23, "mean_field_temperature_without_4f_moments_K": 60, "curie_weiss_temperature_without_4f_moments_K": 56, "model_keeps_the_order": true, "magnon_bandwidth_meV": 59, "fastest_magnon_speed_km_per_s": 2.2, "slowest_magnon_speed_km_per_s": 0.7, "mean_spins_with_what_they_induce_μB": {"Cu1": 1.0, "Cu2": 1.0}, "chief_couplings": [{"pair": "Cu1–Cu2", "distance_Å": 2.83, "neighbours": 1, "spins": "parallel", "J_meV": 7.91}, {"pair": "Cu1–Cu2", "distance_Å": 3.2, "neighbours": 1, "spins": "parallel", "J_meV": 6.1}, {"pair": "Cu1–Cu2", "distance_Å": 3.95, "neighbours": 1, "spins": "parallel", "J_meV": -0.08}, {"pair": "Cu1–Cu2", "distance_Å": 4.71, "neighbours": 1, "spins": "parallel", "J_meV": 0.64}, {"pair": "Cu1–Cu2", "distance_Å": 5.73, "neighbours": 1, "spins": "opposed", "J_meV": 0.07}, {"pair": "Cu1–Cu2", "distance_Å": 5.88, "neighbours": 1, "spins": "opposed", "J_meV": 0.11}, {"pair": "Cu1–Cu2", "distance_Å": 5.88, "neighbours": 1, "spins": "opposed", "J_meV": 0.02}, {"pair": "Cu1–Cu2", "distance_Å": 6.1, "neighbours": 1, "spins": "opposed", "J_meV": 0.08}, {"pair": "Cu1–Cu1", "distance_Å": 3.47, "neighbours": 2, "spins": "parallel", "J_meV": 0.1}, {"pair": "Cu1–Cu1", "distance_Å": 5.42, "neighbours": 2, "spins": "parallel", "J_meV": 0.09}, {"pair": "Cu1–Cu1", "distance_Å": 6.09, "neighbours": 2, "spins": "parallel", "J_meV": 0.07}, {"pair": "Cu1–Cu1", "distance_Å": 6.31, "neighbours": 2, "spins": "opposed", "J_meV": -0.54}, {"pair": "Cu2–Cu2", "distance_Å": 3.47, "neighbours": 2, "spins": "parallel", "J_meV": 0.06}, {"pair": "Cu2–Cu2", "distance_Å": 5.42, "neighbours": 2, "spins": "parallel", "J_meV": 0.09}, {"pair": "Cu2–Cu2", "distance_Å": 6.07, "neighbours": 2, "spins": "parallel", "J_meV": 0.07}, {"pair": "Cu2–Cu2", "distance_Å": 6.45, "neighbours": 2, "spins": "opposed", "J_meV": -0.22}]}, "ground_state": {"method": "r²SCAN+U", "program": "our DFT code", "energy_above_hull_meV_per_atom": 20, "magnetic_order_without_4f_moments": "antiferromagnetic", "kind_of_order_is_decided_in_this_method": false}, "notes_on_the_results": {"notes": ["They are fitted to E = −Σ J e·e over pairs of unit vectors, so a positive J favours parallel spins. There are 16 couplings, out to 6.5 Å, which take in those of longer bonds. The fit has no separate term for 3 bonds within that reach, the shortest at 4.73 Å, so their couplings are either missing or taken in by others. The fit misses the energies by 0.01 meV per spin, where those energies span 15 meV per spin. The 4f spins of Ho are left out, since those electrons are held in the core. So these results are for the other spins alone. In the real crystal the 4f spins couple to those, which can change the order, its temperature and its magnons, most where the other spins' own couplings are weak.", "All of one atom's couplings add up to: Cu1 +15.9, Cu2 +15.2 meV. In such a sum each counts as positive where it favours this order. In the model, parallel spins lie 0.47 meV per spin above this order, with the structure held.", "In the model this order is stable against every small turn, so no spiral, canting or other order lies lower.", "The remaining notes are on the crystal's structure and ground state.", "The magnetic order is undecided, since the lowest states are too close to rank with confidence.", "The gap depends on the order: in r²SCAN+U and on the same k-points, another state, with a net moment of 2.0 μB per formula unit, has a gap that is 0.15 eV narrower."]}, "run_times": {"this_property": ["Our DFT code, r²SCAN+U single point, 21 runs (spin-polarised): from 24 s (36 atoms, 24 k-points) to 81 s (72 atoms, 12 k-points) on 16 vCPUs (AMD EPYC), summing to 17 min.", "UppASD, classical Heisenberg Monte Carlo temperature scan with the model's ground state and spin waves (8 spins and 64 couplings per cell, supercells of some thousands of spins): 26 s on 16 vCPUs (AMD EPYC).", "Together these used 4.6 vCPU-hours."]}}